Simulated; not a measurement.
{"series": "Capture at the (0/-1) level of In_Ge in germanium, alone and with a neighbouring defect", "what_changes": "the neighbour", "about": "These values are gathered from the members' own records, and the series may have further members that aren't given here. A pair of members is compared in the methods that have both. The methods disagree on it if two put it in opposite orders, each by more than any stated margin, and it's otherwise too close to tell if one is within that margin. Signs are counted likewise. A percentage is null where the mean size is within the margin. Agreement between methods doesn't show that they're right.", "quantities": [{"quantity": "the level above the valence band, in eV", "methods_and_checks": ["DFT, in supercells of 120 to 224 sites, with the screened hybrid HSE06, r²SCAN with 1/ε∞ of exact exchange (DD-r²SCAN), the middle-range hybrid HISS and plain r²SCAN. Each has its own band edges and its own curves, along the line between the two charges' minima. A small v is a vacancy. HSE06's levels passed their lab check, missing 55 measured ones, mostly in Si, Ge and GaN, by 0.13 eV on average (10% of the gap), while HISS's and r²SCAN's failed it. HSE06's differences within a host missed by 0.14 eV, nearly their own mean size, its only three in oxides were about 0.4 eV too shallow, and no gate oxide or silicon nitride was checked."], "members": [{"member": "In_Ge–v_Ge", "note": "Its own record has further notes. In In_Ge–v_Ge(0), In has left its site. In In_Ge–v_Ge(-1), In has left its site.", "HISS": 0.26}, {"member": "In_Ge–N_Ge", "note": "Its own record has further notes.", "HSE06": 0.67, "HISS": 0.93}, {"member": "Al_Ge–In_Ge", "note": "Its own record has further notes.", "HISS": 0.21}, {"member": "In_Ge–S_Ge", "note": "Its own record has further notes. In In_Ge–S_Ge(-1), S has left its site.", "DD-r²SCAN": 0.69, "HISS": 0.87}, {"member": "Ga_Ge–In_Ge", "note": "Its own record has further notes.", "HSE06": 0.15, "HISS": 0.24}, {"member": "In_Ge–In_Ge", "note": "Its own record has further notes.", "HSE06": 0.29, "HISS": 0.38}]}, {"quantity": "the mean of the two charges' relaxation energies, in eV"}, {"quantity": "the classical barrier to capturing an electron, in eV, where the level is in the gap and the curves give one under 2.5", "methods_and_checks": ["DFT, in supercells of 120 to 224 sites, with the screened hybrid HSE06, r²SCAN with 1/ε∞ of exact exchange (DD-r²SCAN), the middle-range hybrid HISS and plain r²SCAN. Each has its own band edges and its own curves, along the line between the two charges' minima. A small v is a vacancy. These missed their lab check: half of 16 in HSE06 were 0.12 to 2.3 eV where the measured activation energy is under 0.09, so a high one doesn't show that the real capture is slow."], "members": [{"member": "In_Ge–v_Ge", "note": "Its own record has further notes. In In_Ge–v_Ge(0), In has left its site. In In_Ge–v_Ge(-1), In has left its site. HSE06's is over 2.5."}, {"member": "In_Ge–N_Ge", "note": "Its own record has further notes. HSE06's and HISS's rest on an extended curve."}, {"member": "Al_Ge–In_Ge", "note": "Its own record has further notes. HSE06's, DD-r²SCAN's and HISS's rest on an extended curve."}, {"member": "In_Ge–S_Ge", "note": "Its own record has further notes. In In_Ge–S_Ge(-1), S has left its site. HISS's rests on an extended curve.", "HISS": 0.08}, {"member": "Ga_Ge–In_Ge", "note": "Its own record has further notes. HSE06's, DD-r²SCAN's and HISS's rest on an extended curve."}, {"member": "In_Ge–In_Ge", "note": "Its own record has further notes. HSE06's, DD-r²SCAN's and HISS's rest on an extended curve.", "r²SCAN": 0.08}]}, {"quantity": "the classical barrier to capturing a hole, in eV, where the level is in the gap and the curves give one under 2.5", "methods_and_checks": ["DFT, in supercells of 120 to 224 sites, with the screened hybrid HSE06, r²SCAN with 1/ε∞ of exact exchange (DD-r²SCAN), the middle-range hybrid HISS and plain r²SCAN. Each has its own band edges and its own curves, along the line between the two charges' minima. A small v is a vacancy. These missed their lab check: half of 16 in HSE06 were 0.12 to 2.3 eV where the measured activation energy is under 0.09, so a high one doesn't show that the real capture is slow."], "members": [{"member": "In_Ge–v_Ge", "note": "Its own record has further notes. In In_Ge–v_Ge(0), In has left its site. In In_Ge–v_Ge(-1), In has left its site. HSE06's and HISS's rest on an extended curve."}, {"member": "In_Ge–N_Ge", "note": "Its own record has further notes. HSE06's rests on an extended curve."}, {"member": "Al_Ge–In_Ge", "note": "Its own record has further notes. HSE06's and HISS's rest on an extended curve.", "HSE06": 0.0, "HISS": 0.01}, {"member": "In_Ge–S_Ge", "note": "Its own record has further notes. In In_Ge–S_Ge(-1), S has left its site. HSE06's, DD-r²SCAN's and HISS's rest on an extended curve.", "HSE06": 0.0, "DD-r²SCAN": 0.0, "HISS": 0.04}, {"member": "Ga_Ge–In_Ge", "note": "Its own record has further notes. HSE06's, DD-r²SCAN's and HISS's rest on an extended curve.", "HSE06": 0.01, "DD-r²SCAN": 0.0}, {"member": "In_Ge–In_Ge", "note": "Its own record has further notes. HSE06's is 0.1 to 2.3, by where the extension begins. r²SCAN's rests on an extended curve. In HSE06 the range of the hole's barrier includes an extension from a point at which two orbitals seem to mix, which tends to be too high."}]}]}